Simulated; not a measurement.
{"formula": "KSnF5", "space_group": "C2/c", "property": "spin–orbit splittings at the band edges", "method": {"name": "r²SCAN with spin–orbit coupling", "program": "dft", "known_error": "In our tests on 11 semiconductors with no atom heavier than tellurium, r²SCAN's split-off energies were typically 5% under the measured ones (in Carrier and Wei, arXiv:cond-mat/0403409), while its gaps are usually too narrow, and its spin splittings have had only one test against measurement (Sakano et al., arXiv:1205.3005)."}, "notes": ["The bands, and so the gap, were made self-consistent with spin–orbit coupling, with no atom moved.", "The crystal has an inversion, which with time reversal keeps every level twofold, so no band's spins are split.", "The remaining notes are on the crystal's structure and ground state.", "The gap of a halide in r²SCAN is typically 25 to 35% too narrow, by our tests."], "caution": "The crystal's structure or ground state is in some doubt; see the notes after the results.", "values": {"r²SCAN_gap_without_the_coupling_eV": 5.77, "r²SCAN_gap_with_the_coupling_eV": 5.77, "valence_top_at": "Γ", "conduction_bottom_at": "Γ", "valence_spin_splitting_meV": 0, "valence_spin_splitting_coefficient_α_eV_Å": 0, "conduction_spin_splitting_meV": 0, "conduction_spin_splitting_coefficient_α_eV_Å": 0}, "structure": {"cell": {"a": 9.901, "b": 7.305, "c": 8.177, "beta": 114.51}, "sites": [["K", "4e", 0, 0.4751, 0.25], ["Sn", "4a", 0, 0, 0], ["F", "4e", 0, 0.0409, 0.25], ["F", "8f", 0.0086, 0.2654, 0.9799], ["F", "8f", 0.2137, 0.012, 0.6085]], "relaxed_in": "r²SCAN", "starting_structure": "a calculated one from the Alexandria database"}, "ground_state": {"method": "r²SCAN", "program": "dft", "energy_above_hull_meV_per_atom": 10, "magnetic_order": "none"}, "notes_on_the_results": {"notes": ["Without the coupling, neither edge is a threefold level that lies clear of the other bands, so no split-off energy is given.", "The remaining notes are on the crystal's structure and ground state.", "The crystal lies 10 meV per atom above another structure of this formula, one from our own calculations in space group P-1."]}, "run_times": {"this_property": ["r²SCAN+SOC single point with band energies (14 atoms, 45 k-points, with a search for the band edges over many further k-points): 35 s on 16 vCPUs (Intel Xeon)."]}}